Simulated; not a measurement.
{"formula": "Rb2TlZrOF5", "space_group": "I4mm", "property": "orbital make-up of the electronic states", "method": {"name": "r²SCAN, with Löwdin's projections of the states", "program": "our DFT code", "known_error": "In our tests on 61 crystals, our DFT code and VASP agreed within 0.05 eV on a centre and 1 point on a share nine times in ten, but another choice of orbitals often changes a share by 10 to 60% of itself, and typically moves a centre by 0.1 eV, or by 0.3 for an early metal's d and 0.7 for a metal's p."}, "notes": ["Our DFT code projects the states on free atoms' orbitals, made orthogonal by Löwdin's method, and our own script averages over energy, so counts and shares are approximate.", "A shell's centre is the mean energy of the middle 80% of its filled states, over all its element's atoms, and its marks are the means around their 10% and 90% points. Its count includes its share of the bonds, so a formally empty shell has one too.", "What a shell has below the lowest energy that is counted, as in the 2s bands of N, O and F, is left out, so its count can be short.", "Energies are from the valence-band top, and states are counted down to −12 eV, or −17 for Rb 4p and Tl 6s. A shell may have gaps between its marks, so its centre is a mean and needn't be a level. Weight in a distant band can pull a mark far out, and the centre too.", "The shares of the highest filled and the lowest empty state are means over any states that are degenerate with them. Those within 0.3 eV can differ, since a flatter band nearby can outweigh that state.", "The rest of the states lies in shells that aren't named, such as most elements' outer s, or in no orbital, as between the atoms. Most metals' empty p shells aren't projected on, so their neighbours' counts and shares take in part of that weight.", "These states are calculated without spin–orbit coupling, which would split Rb 4p and Tl 6p.", "The remaining notes are on the crystal's structure and ground state.", "The gap of a halide in r²SCAN is typically 25 to 35% too narrow, by our tests.", "With spin–orbit coupling a gap in r²SCAN is usually too narrow, so it needn't be nearer the real one than the gap without."], "structure": {"cell": {"a": 6.629, "c": 9.349}, "sites": [["Rb", "4b", 0, 0.5, 0], ["Tl", "2a", 0, 0, 0.223], ["Zr", "2a", 0, 0, 0.7501], ["O", "2a", 0, 0, 0.952], ["F", "2a", 0, 0, 0.5197], ["F", "8c", 0.2175, 0.2175, 0.721]], "relaxed_in": "r²SCAN", "starting_structure": "a calculated one from the Alexandria database"}, "values": {"filled_shells": {"Rb 4p": {"electrons_per_atom": 6.0, "centre_eV": -10.18, "lower_mark_eV": -10.3, "upper_mark_eV": -10.1}, "Tl 6s": {"electrons_per_atom": 1.8, "centre_eV": -2.58, "lower_mark_eV": -5.8, "upper_mark_eV": -0.2}, "Tl 6p": {"electrons_per_atom": 0.5, "centre_eV": -3.74, "lower_mark_eV": -7.4, "upper_mark_eV": -0.6}, "Zr 4d": {"electrons_per_atom": 1.7, "centre_eV": -3.87, "lower_mark_eV": -5.5, "upper_mark_eV": -1.1}, "O 2p": {"electrons_per_atom": 4.9, "centre_eV": -1.33, "lower_mark_eV": -2.8, "upper_mark_eV": -0.5}, "F 2p": {"electrons_per_atom": 5.6, "centre_eV": -4.0, "lower_mark_eV": -5.2, "upper_mark_eV": -2.7}}, "shares_within_0.3_eV_of_the_valence_band_top_percent": {"O 2p": 37, "Tl 6s": 32, "F 2p": 18, "Zr 4d": 3, "Tl 6p": 3, "the rest": 6}, "shares_within_0.3_eV_of_the_conduction_band_bottom_percent": {"Zr 4d": 35, "Tl 6p": 33, "F 2p": 5, "Tl 6s": 1, "the rest": 26}, "shares_of_the_highest_filled_state_percent": {"O 2p": 35, "Tl 6s": 33, "F 2p": 21, "Tl 6p": 3, "Zr 4d": 2, "the rest": 6}, "shares_of_the_lowest_empty_state_percent": {"Tl 6p": 40, "Zr 4d": 23, "F 2p": 3, "Tl 6s": 2, "O 2p": 1, "the rest": 32}}, "ground_state": {"method": "r²SCAN", "program": "our DFT code", "energy_above_hull_meV_per_atom": 74, "magnetic_order": "none"}, "notes_on_the_results": {"notes": ["The highest energy at which Rb 4p holds most of the states is −10.07 eV, and the next band begins 0.50 eV above that."]}, "run_times": {"this_property": ["Our DFT code, r²SCAN single point with density of states (10 atoms, 6×6×6 k-mesh, 12×12×12 k-mesh for the density of states): 16 s on 16 vCPUs (AMD EPYC)."]}}